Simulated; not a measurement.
{"formula": "NbRuIrZn", "space_group": "F-43m", "property": "plasma frequency and Fermi velocity", "method": {"name": "r²SCAN", "program": "The DFT code and BoltzTraP2 26.3.1", "known_error": "In our tests on 28 metals, its plasma frequencies missed the measured ones by 13% in the median and were mostly too high, most of all in the magnets Fe and FeSn, at 1.7 and 2.6 times the measured."}, "notes": ["BoltzTraP2 interpolated the bands from 752 irreducible k-points. The sums over the Fermi surface are at 300 K, without spin–orbit coupling. The plasma frequency is Drude's, unscreened. All electrons are taken to have one mean free path λ, which isn't calculated. Correlations that make electrons heavier are left out."], "caution": "Some of these results are doubtful; see the notes after them.", "structure": {"cell": {"a": 6.169}, "sites": [["Nb", "4a", 0, 0, 0], ["Ru", "4c", 0.25, 0.25, 0.25], ["Ir", "4d", 0.75, 0.75, 0.75], ["Zn", "4b", 0.5, 0.5, 0.5]], "relaxed_in": "r²SCAN", "starting_structure": "a calculated one from the Open Quantum Materials Database"}, "values": {"plasma_frequency_eV": 1.11, "rms_fermi_velocity_1e5_m_per_s": 3.55, "resistivity_times_mean_free_path_1e-16_ohm_m2": 163}, "ground_state": {"method": "r²SCAN", "program": "dft", "energy_above_hull_meV_per_atom": 0, "magnetic_order": "none"}, "notes_on_the_results": {"notes": ["On their own k-mesh, these sums have 0.055 states per eV and atom at the Fermi level.", "In this method it has few carriers, whose number rests on a slight overlap of the bands, so these figures are only rough."]}, "run_times": {"this_property": ["r²SCAN single point with band energies, 7 runs (4 atoms, 9×9×9 k-mesh): from 10 s (bands at 56 k-points) to 30 s (bands at 752 k-points) on 4 vCPUs (AMD EPYC), summing to 1.9 min.", "BoltzTraP2, band interpolation and Boltzmann transport, 4 runs (4 atoms, 6 bands): from 5 s (286 irreducible k-points) to 12 s (752 irreducible k-points) on 4 vCPUs (AMD EPYC), summing to 31 s.", "Together these used 9.7 vCPU-minutes."]}}